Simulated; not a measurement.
{"formula": "Ag2ZnGeTe4", "space_group": "I-4", "property": "electronic permittivity and Born charges", "method": {"name": "HSE06 perturbation theory, with the ions held, on the structure from r²SCAN+rVV10", "program": "dft", "known_error": "In our tests of HSE06 on 19 crystals without moments, the electronic permittivity was typically 2% from the measured one, and at worst 35% too low."}, "notes": ["The structure's stability wasn't tested in HSE06.", "The remaining notes are on the crystal's structure and ground state.", "The ground state's two gaps alone don't show whether spin–orbit coupling has inverted the bands.", "r²SCAN+rVV10 puts Cu's and Ag's filled d levels too high, so such a compound's gap is typically 0.6 to 1.1 eV too narrow, and can close.", "With spin–orbit coupling a gap in r²SCAN+rVV10 is usually too narrow, unless the bands are inverted, so it needn't be nearer the real one than the gap without."], "caution": "Some of these results are doubtful; see the notes after them.", "structure": {"cell": {"a": 6.32, "c": 12.007}, "sites": [["Ag", "2a", 0, 0, 0], ["Ag", "2c", 0, 0.5, 0.25], ["Zn", "2b", 0, 0, 0.5], ["Ge", "2d", 0, 0.5, 0.75], ["Te", "8g", 0.2305, 0.2535, 0.6242]], "relaxed_in": "r²SCAN+rVV10", "starting_structure": "a calculated one, made by putting other elements into a structure from the Materials Project or the Crystallography Open Database and relaxing it with the learned potential PET-OMat"}, "values": {"electronic_permittivity": null, "refractive_index": null, "principal_refractive_indices": null, "birefringence": null, "reflectance_below_the_gap": null, "electronic_polarisability_Å3_per_formula_unit": null, "electronic_permittivity_tensor": null, "born_charges_e": null}, "ground_state": {"method": "r²SCAN+rVV10", "program": "dft", "energy_above_hull_meV_per_atom": 0, "magnetic_order": "none"}, "notes_on_the_results": {"notes": ["The numbers that follow are only as calculated, and are too unsure to count as results. The response to a field didn't converge with the k-points of our usual mesh, and no finer one was run.", "Electronic permittivity ε∞, with the ions held: 8.43 in the plane of a and b and 8.66 along c, with a mean of 8.51. Well below the gap and above the vibrations, the mean gives a refractive index of 2.917, and the birefringence is 0.038, with the higher index for a field along c.", "Born charges in e, as means over directions: Ag1 +1.05, Ag2 +1.14 (principal values +0.94, +1.24 and +1.24), Zn +2.10, Ge +2.37, Te −1.67 (principal values −2.15, −1.61 and −1.23).", "Where the gap without exact exchange is narrow or closed, as it is here, HSE06's electronic permittivity can be far off.", "Spin–orbit coupling may invert the bands, and these values, which leave it out, could then be far off."]}, "run_times": {"this_property": ["HSE06 single point (8 atoms, 32 k-points): 44 s on 16 vCPUs (Intel Xeon).", "HSE06 DFPT permittivity and Born charges with their ground state (8 atoms, 32 k-points): 6.9 min on 16 vCPUs (AMD EPYC).", "Together these used 2.0 vCPU-hours."]}}